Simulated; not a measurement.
{"formula": "Hf6CO", "space_group": "P-31c", "property": "electric field gradients and quadrupole couplings", "method": {"name": "r²SCAN", "program": "dft", "known_error": "In our tests on 74 crystals, 83 quadrupole couplings of various elements lay typically 10% from the measured ones, and within 25% four times in five, though small ones can be far off."}, "notes": ["The gradients are for atoms at rest. Vzz is the tensor's principal value of largest size. A coupling is the size of eQVzz/h, for the isotope's tabulated quadrupole moment Q (Stone, IAEA, INDC(NDS)-0833, 2021).", "Spin–orbit coupling is left out, which can move the gradients at and beside Hf. In our tests it moved some heavy elements' by next to nothing, and Bi's in Bi₂Se₃ by over half."], "caution": "Some of these results are doubtful; see the notes after them.", "values": {"sites": {"Hf": {"Vzz_1e21_V_per_m2": -20.5, "asymmetry": 0.36, "isotope": "177Hf", "quadrupole_coupling_size_MHz": 1666, "highest_NQR_line_MHz": 352}, "C": {"Vzz_1e21_V_per_m2": -0.32, "asymmetry": 0.0}, "O": {"Vzz_1e21_V_per_m2": 0.1, "asymmetry": 0.0, "Vzz_axis": "along c", "isotope": "17O", "quadrupole_coupling_size_MHz": 0.063, "highest_NQR_line_MHz": 0.019}}}, "structure": {"cell": {"a": 5.595, "c": 10.437}, "sites": [["Hf", "12i", 0.0093, 0.3307, 0.1236], ["C", "2b", 0, 0, 0], ["O", "2c", "1/3", "2/3", 0.25]], "relaxed_in": "r²SCAN", "starting_structure": "a calculated one from the Alexandria database"}, "ground_state": {"method": "r²SCAN", "program": "dft", "energy_above_hull_meV_per_atom": 43, "magnetic_order": "none"}, "notes_on_the_results": {"notes": ["At O, a coarser mesh of k-points changes the gradient by 7%.", "By Löwdin's projections, O's p orbital along the axis of Vzz holds 1.64 electrons, and the two across it 1.64 each on average. These counts move charge from anions to cations, so they compare only between sites with like neighbours, and to about 0.03 electron. In our tests an imbalance of under 0.2 electron followed the gradient poorly.", "At Hf and C, a coarser mesh of k-points may change the gradient by up to a quarter, or by 0.04 × 10²¹ V/m² where it is small."]}, "run_times": {"this_property": ["r²SCAN single point with electric field gradients, 2 runs (16 atoms): 15 s (405 k-points) and 28 s (726 k-points) on 16 vCPUs (AMD EPYC).", "r²SCAN single point (16 atoms, 405 k-points): 21 s on 16 vCPUs (AMD EPYC).", "Together these used 17 vCPU-minutes."]}}